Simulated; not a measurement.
{"formula": "LiTiO(PO4)", "space_group": "P-1", "property": "refractive index and optical absorption", "method": {"name": "r²SCAN by independent particles, moved to HSE06's gap, without excitons, local fields, phonons or spin–orbit coupling", "program": "dft", "known_error": "In our tests on 54 crystals with direct gaps over 1.2 eV, it missed the refractive index measured below the gap by 3% on average, while Abbe numbers were about a quarter too high, and absorption near the edge was often only half the measured."}, "notes": ["The onsets share the error of HSE06's gap. In our tests on 35 oxides of early transition metals to which it gave over 4 eV, HSE06's gap was always wider than the measured one, mostly an edge of absorption, by 1.0 eV on average.", "Coordinates of k are in the reciprocal axes of the conventional cell.", "The remaining notes are on the crystal's structure and ground state.", "A real form can lie above another if it is made at high pressure or temperature. DFT can also misrank two forms, as r²SCAN puts rutile above anatase, and hcp Co above bcc.", "In a wide-gap oxide of Ti, V, Nb, Ta, Mo or W, the gap in r²SCAN is typically 0 to 15% below the measured edge of absorption, by our tests."], "structure": {"cell": {"a": 6.902, "b": 7.156, "c": 7.878, "alpha": 90.61, "beta": 91.4, "gamma": 117.05}, "sites": [["Li", "2i", 0.1915, 0.1884, 0.064], ["Li", "2i", 0.2886, 0.7083, 0.436], ["Ti", "2i", 0.252, 0.9813, 0.7369], ["Ti", "2i", 0.2543, 0.4835, 0.7621], ["P", "2i", 0.2311, 0.761, 0.0943], ["P", "2i", 0.2695, 0.2476, 0.4055], ["O", "2i", 0.0533, 0.0894, 0.3207], ["O", "2i", 0.0756, 0.6554, 0.239], ["O", "2i", 0.1469, 0.8854, 0.9799], ["O", "2i", 0.2291, 0.7406, 0.6681], ["O", "2i", 0.2452, 0.4189, 0.5095], ["O", "2i", 0.2674, 0.2595, 0.8303], ["O", "2i", 0.2594, 0.5947, 0.9886], ["O", "2i", 0.361, 0.1326, 0.522], ["O", "2i", 0.4201, 0.3445, 0.2564], ["O", "2i", 0.4463, 0.9126, 0.1826]], "relaxed_in": "r²SCAN", "starting_structure": "a measured one from the Crystallography Open Database"}, "values": {"refractive_index_at_long_wavelengths": 1.87, "electronic_permittivity": 3.49, "refractive_index_at_589_nm": 1.91, "refractive_index_at_589_nm_by_polarisation": {"at 35° from a": 1.83, "at 26° from c": 1.84, "at 4° from b": 2.04}, "birefringence_at_long_wavelengths": 0.191, "birefringence_at_589_nm": 0.212, "abbe_number": 30, "onset_of_direct_absorption_at_1_per_μm_eV": 5.08, "onset_above_band_gap_eV": 0.09, "onset_of_direct_absorption_at_10_per_μm_eV": 5.25, "direct_absorption_at_589_nm_per_μm": 0, "efficiency_of_an_ideal_solar_cell_0.5_μm_thick_by_direct_absorption_percent": 0.0}, "ground_state": {"method": "r²SCAN", "program": "dft", "energy_above_hull_meV_per_atom": 14, "magnetic_order": "none"}, "notes_on_the_results": {"notes": ["Every transition is moved up by 1.34 eV, which makes the least direct gap 4.99 eV, as in HSE06. That is also its band gap.", "The transition across r²SCAN's least direct gap, at the zone-boundary point k = (0.5, 0, −0.5), is weak: its Kane energy 2|p|²/m is 0.06 eV, as a mean over polarisations. That is summed over the 2 transitions within about 0.03 eV of the lowest. The first transition at that point whose mean Kane energy is 1 eV or more lies 0.71 eV higher.", "Some polarisation reaches 1 per μm at 5.03 eV, and at 5.20 eV all of them do, a spread of 0.17 eV. The first polarisation lies at 57° from a and the last at 43° from b, 83° apart.", "Up to 12 eV, the mean ε₂, smoothed by 0.1 eV, has peaks of 5.9 at 6.1 eV and 2.6 at 8.4 eV.", "The remaining notes are on the crystal's structure and ground state.", "The crystal lies 14 meV per atom above another structure of this formula, a measured one (COD 1528405) in space group Pnma."]}, "run_times": {"this_property": ["HSE06 single point with band energies (32 atoms, 3×3×3 k-mesh, bands at 10 k-points): 37 s on 16 vCPUs (AMD EPYC).", "r²SCAN single point with independent-particle optics (32 atoms, 48 k-points, 202 bands, k·p interpolation between the k-points): 47 s on 16 vCPUs (AMD EPYC).", "r²SCAN single point with independent-particle optics (32 atoms, 48 k-points, 1 k-point for the optics, 70 empty bands): 21 s on 16 vCPUs (AMD EPYC).", "Together these used 28 vCPU-minutes."]}}